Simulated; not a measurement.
{"formula": "GaSb", "space_group": "P6_3mc", "property": "Pockels effect", "method": {"name": "r²SCAN perturbation theory for χ⁽²⁾, the Raman tensors and the Born charges, and r²SCAN+rVV10 finite displacements for the vibrations at Γ, in a clamped cell at 0 K and at low optical frequency", "program": "The DFT code, with our own scripts for combining those by Veithen, Gonze and Ghosez's formula", "known_error": "The error of these figures isn't known, since our tests against measurement counted no such run."}, "notes": ["If spin–orbit coupling, which this response leaves out, makes the real gap narrower than r²SCAN's is without it, the electrons' response is probably larger, and if it closes or inverts the gap these values don't hold.", "The remaining notes are on the crystal's structure and ground state.", "The ground state's two gaps alone don't show whether spin–orbit coupling has inverted the bands.", "With spin–orbit coupling a gap in r²SCAN+rVV10 is usually too narrow, unless the bands are inverted, so it needn't be nearer the real one than the gap without."], "caution": "Some of these results are doubtful; see the notes after them.", "values": {"largest_r_pm_per_V": null, "largest_n3r_pm_per_V": null, "largest_n3r_over_the_permittivity_along_the_field_pm_per_V": null}, "structure": {"cell": {"a": 4.301, "c": 7.094}, "sites": [["Ga", "2b", "1/3", "2/3", 0], ["Sb", "2b", "1/3", "2/3", 0.3737]], "relaxed_in": "r²SCAN+rVV10", "starting_structure": "a calculated one from the Materials Project"}, "ground_state": {"method": "r²SCAN+rVV10", "program": "dft", "energy_above_hull_meV_per_atom": 12, "magnetic_order": "none"}, "notes_on_the_results": {"notes": ["This run failed a check, so its figures are only in these notes, as calculated, and aren't given as values. In r²SCAN+rVV10 the least direct gap is only 0.42 eV, under our limit of 0.7 eV, below which a response of third order depends strongly on the gap, and may not be converged.", "The electrons' response keeps r²SCAN's own gap, which is about 0.4 eV on its k-mesh, though a mesh can miss the band edges. The cell is clamped, as above its acoustic resonances, so the part that a piezoelectric strain adds is left out.", "r in pm/V, with its electrons' and its ions' parts in brackets, and x along a and z along c: r₃₃ = −5.47 (−6.48, +1.01), r₅₁ = +1.18 (+1.52, −0.34), r₁₃ = +1.12 (+1.56, −0.44), and symmetry gives the rest.", "The largest coefficient for any polarisation of the light and direction of the field is 5.47 pm/V, for light polarised along c and a field along c. The clamped permittivity along that field is 15.3.", "Of that coefficient, taken as positive, the electrons give +6.48 pm/V and the ions −1.01. The ions' largest part comes from the vibration at 226 cm⁻¹ (−1.01 pm/V, with its kinetic energy 64% on Ga and 36% on Sb).", "The electrons' refractive index n at low frequency is 3.721 for light polarised across c and 3.766 along it. A field E changes the refractive index n by −n³rE/2.", "The product n³r reaches 292 pm/V, for about the same light and field as r.", "The ratio of n³r to the clamped permittivity along the field reaches 19.0 pm/V, for about the same light and field as r.", "The remaining notes are on the crystal's structure and ground state.", "The crystal lies 12 meV per atom above another structure of this formula, one from the Materials Project in space group F-43m.", "In r²SCAN+rVV10, a gap as narrow as this crystal's is often half the real one, or less."]}, "run_times": {"this_property": ["r²SCAN DFPT Raman tensors and χ⁽²⁾ with their ground state (4 atoms, 144 k-points, 1,152-point k-mesh for the density and further k-points of its own for the field's response): 5.8 min on 16 vCPUs (AMD EPYC).", "r²SCAN+rVV10 finite-difference Γ-point phonons with their ground state (4 atoms, 486 k-points): 21 s on 16 vCPUs (AMD EPYC).", "r²SCAN DFPT permittivity and Born charges with their ground state (4 atoms, 486 k-points, 1,568-point k-mesh for the density and further k-points of its own for the field's response): 4.0 min on 4 vCPUs (AMD EPYC).", "Together these used 1.9 vCPU-hours."]}}